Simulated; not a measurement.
{"subject": "A step of wet etching: the Si–H bond of SiH(SiH₃)₂–H, attacked in water by H₃O⁺ (hydrolysis), with 3 further water molecules", "context": "The cluster is a free molecule that stands for one site of silicon, with no lattice to hold it. The etchant is met in acid baths. Clusters and etchants are crossed systematically, so this needn't be a workable etch, and one step's rate isn't a film's etch rate.", "cluster_smiles": "[SiH3][SiH:1]([SiH3])[H:2]", "etchant_smiles": "[OH3+:3]", "numbered_atoms": "1 is the centre, 2 leaves it, and 3 or an atom like it attacks. Protons on N, O, S and halogens are free to move, so the names are of the starting forms.", "total_charge": 1, "method": {"search": "A learned potential (OrbMol-v2), with a correction for the solvent that we fitted to DFT, searched at random for the complexes, intermediates and saddles, with protons passing directly or by way of the other molecules. It kept only paths on which the named etchant breaks the named bond, though a water may bind the centre too, and which leave the cluster's other bonds whole. So an attack by another of the molecules, on another bond or on a capping group may be faster. Most of that search ran on a quicker network that we taught to copy the potential, which then refined the lowest. All structures are closed shells, so no path by way of radicals, or of the solid's own electrons and holes, was searched.", "structures_and_vibrations": "B3LYP-D4 in PySCF, in a C-PCM continuum of water with SMD's radii (but at least 2 Å for metals), then converged the lowest candidates, followed each saddle downhill to both its ends by relaxations in short steps, and gave the vibrations, by differences of its forces. Its basis is def2-SVP on H to F, and def2-TZVP on heavier atoms without the main groups' f functions, with diffuse functions on N, chalcogens and halogens. Every structure, vibration and energy here is from DFT or beyond. ", "energies": "Final energies are single points by PySCF, in the def2-TZVPD basis with density fitting, in SMD's continuum of water at 25 °C, with SMD18's radii for Br and I and at least 2 Å for each metal. Elements past Kr have def2's scalar-relativistic core potentials, and there is no other relativity, no spin–orbit coupling and no counterpoise correction. The second continuum is C-PCM, with 1.2 times the van der Waals radii (1.32 Å for H, and at least 2.4 Å for metals) and no surface tensions. The values in a vacuum are on the same structures. There most ions with two or more negative charges don't bind their last electrons, which only the basis holds in. CCSD(T) is a composite estimate of its basis limit in a vacuum, with ωB97M-V's solvation energy added: Hartree–Fock in quadruple zeta, MP2's correlation extrapolated from triple and quadruple zeta (both by PySCF), and Psi4's DLPNO-CCSD(T) less its local MP2 in triple zeta, with its normal cut-offs, but for a tight one on pairs and looser ones on triples. The bases are jun-cc-pV(n+d)Z for H, B to F and Al to Cl, cc-pwCVnZ for the d block, and aug-cc-pwCVnZ less its highest diffuse shell for the heavier p block, with core potentials from Cu on. The d block's outer cores and the heavier p block's d shells are correlated, and other cores are frozen. On 14 small reactions of ours, the local approximation was 0.014 eV (0.6% of their mean size) from canonical CCSD(T) on average, and at most 0.04 eV (3%), and bound every complex a little too weakly.", "charges_and_bond_orders": "Charges, Wiberg's bond orders (both in intrinsic atomic orbitals) and frontier levels are ωB97M-V's in SMD. Atoms are numbered by their lines in that point's own structure, and angles are in degrees.", "free_energies": "A free energy adds to each method's energy the zero-point and thermal terms of a rigid rotor and harmonic oscillator, with Grimme's free-rotor entropy for soft modes, at 1 mol/L. Each state is the lowest arrangement that was found for it, with no symmetry number or entropy of conformers, so values are for one bond. Changes of conformer and of hydrogen bonds, the moves of protons away from an intermediate's centre or within the reactants' and products' complexes, and a metal's uptake of water are all taken to be fast.", "barriers_and_rates": "The barrier is the largest rise in free energy along the path, from the separate reactants, their complex, or any intermediate that is reached before that rise's top. B3LYP-D4, with estimated thermal terms, judges which minima off the path are so reached. But where such a minimum seemed deep enough to raise the barrier, and its way in lay within about 30 kJ/mol of that top, ωB97M-V at 25 °C settles it for all methods. Every method's barrier is along the path that is lowest by ωB97M-V, which needn't be its own lowest. Rates are Eyring's, with no tunnelling or recrossing. The continuum is that of pure water at 25 °C at every temperature, which is a rough stand-in for a hot or concentrated bath, and its own entropy is counted in the energy. Bringing molecules together costs a gas's entropy here, so a barrier from the separate reactants probably grows too fast with temperature, by roughly 15 kJ/mol in 100 K, and these rates give no reliable activation energy."}, "known_errors": "These calculations missed their check against measurements, in every method. On 31 measured rates of molecules in water, ωB97M-V's barriers are 13 kJ/mol (17%) off on average, which is over a hundredfold in rate. It orders 49 of 53 clearly different pairs of molecules' rates rightly, but its differences are about as far off as the measured ones are large. Against 19 etch rates of Si, Ge and their compounds, each taken as one site's barrier, it's 27 kJ/mol (30%) off, and orders only 16 of 21 clear pairs rightly, so it doesn't predict selectivities. Its 22 activation energies are 30 kJ/mol (51%) too low on average. No molecule tested an oxidation, fluoride's attack on Si, or any bond of Si or Ge but Si–O, and nothing tested HfO₂, ZrO₂, a low-k film or any III–V compound but AlN. For Si–Si and Si–H bonds, ωB97M-V's barriers are 4 kJ/mol (5%) off on average against five etch rates of silicon, in baths with no oxidant. H₃O⁺ has to stay beside the bond, and one of its own few waters attacks, so its barrier is probably higher than in a bath. Water's own path also runs in such a bath, so a barrier above water's doesn't mean that this etchant slows the step. In our own tests, three new searches in place of the one, with an earlier and less thorough way of following them up, moved 102 barriers by 4 kJ/mol (6%) on average, 13 of them by over 10, and by at most 26. Converging and vibrating the structures again in a triple-zeta basis on every atom moved 21 smaller cases' barriers by 1.2 kJ/mol (1.4%) on average, and by at most 4. The forces leave out the grid's response. Adding it, on a finer grid, moved 34 structures' free energies by 0.3 kJ/mol on average (0.4% of a typical barrier), and by at most 3.", "separate_reactants": {"about": "The zero of every level is the cluster alone at 1 mol/L, and the etchant together with its waters at 1 mol/L, each in the continuum.", "cluster": {"centre": "Si2", "centre's_charge": 0.2, "centre's_neighbours": [{"atoms": "Si2–H7", "group": "H, which leaves", "length_ang": 1.489, "bond_order": 0.96, "charge": -0.11}, {"atoms": "Si2–Si1", "group": "SiH₃", "length_ang": 2.347, "bond_order": 1.01, "charge": 0.4, "angle_from_the_leaving_atom": 110}, {"atoms": "Si2–Si3", "group": "SiH₃", "length_ang": 2.348, "bond_order": 1.01, "charge": 0.4, "angle_from_the_leaving_atom": 110}, {"atoms": "Si2–H8", "group": "H", "length_ang": 1.489, "bond_order": 0.96, "charge": -0.11, "angle_from_the_leaving_atom": 108}], "highest_filled_eV": -9.796, "lowest_empty_eV": 1.121}, "etchant_with_its_waters": {"molecules": "H₃O⁺ + 3 H₂O", "highest_filled_eV": -12.24, "imaginary_modes_counted_as_real_per_cm": ["30i"]}}, "mechanism": "direct: no adduct of the new group was found to lie on the path", "lowest_path_found": [{"point": "the reactants' complex", "molecules": "Si₃H₈ + H₃O⁺ + 3 H₂O", "free_energy_at_25_C_kJ_per_mol": {"ωB97M-V": 33.9, "PBE0-D3(BJ)": 31.5, "r²SCAN-D4": 34.5, "LC-ωPBE-D3(BJ)": 32.3, "CCSD(T)": 36.1, "ωB97M-V in C-PCM": 40.4}, "energy_without_thermal_terms_by_ωB97M-V_kJ_per_mol": -19.0, "centre": "Si2", "centre's_charge": 0.19, "centre's_neighbours": [{"atoms": "Si2–H4", "group": "H, which leaves", "length_ang": 1.49, "bond_order": 0.96, "charge": -0.11}, {"atoms": "Si2–Si1", "group": "SiH₃", "length_ang": 2.348, "bond_order": 1.01, "charge": 0.4, "angle_from_the_leaving_atom": 109}, {"atoms": "Si2–Si3", "group": "SiH₃", "length_ang": 2.347, "bond_order": 1.01, "charge": 0.4, "angle_from_the_leaving_atom": 109}, {"atoms": "Si2–H12", "group": "H", "length_ang": 1.488, "bond_order": 0.96, "charge": -0.12, "angle_from_the_leaving_atom": 108}]}, {"point": "saddle 1", "what": "Between the two ends of its descents, Si2–O8 forms, Si2–H4 breaks, H19 moves from O6 to H4 and H20 moves from O5 to O6.", "unstable_mode_per_cm": "718i", "that_mode_mostly_changes": ["O6–H19", "H4–H19"], "free_energy_at_25_C_kJ_per_mol": {"ωB97M-V": 138.9, "PBE0-D3(BJ)": 133.5, "r²SCAN-D4": 127.1, "LC-ωPBE-D3(BJ)": 139.4, "CCSD(T)": 150.4, "ωB97M-V in C-PCM": 138.7}, "energy_without_thermal_terms_by_ωB97M-V_kJ_per_mol": 80.5, "centre": "Si2", "centre's_charge": 0.41, "centre's_neighbours": [{"atoms": "Si2–H4", "group": "H, which leaves", "length_ang": 1.738, "bond_order": 0.38, "charge": -0.19}, {"atoms": "Si2–Si1", "group": "SiH₃", "length_ang": 2.344, "bond_order": 0.98, "charge": 0.43, "angle_from_the_leaving_atom": 86}, {"atoms": "Si2–Si3", "group": "SiH₃", "length_ang": 2.349, "bond_order": 0.98, "charge": 0.4, "angle_from_the_leaving_atom": 88}, {"atoms": "Si2–O8", "group": "OH₂", "length_ang": 2.02, "bond_order": 0.33, "charge": -0.7, "hydrogen_bonds_accepted": 0, "angle_from_the_leaving_atom": 174}, {"atoms": "Si2–H12", "group": "H", "length_ang": 1.474, "bond_order": 0.93, "charge": -0.12, "angle_from_the_leaving_atom": 89}], "other_changing_bonds": [{"atoms": "H4–H19", "length_ang": 0.97, "bond_order": 0.42}, {"atoms": "O6–H19", "length_ang": 1.301, "bond_order": 0.36}]}, {"point": "the products' complex", "molecules": "Si₃H₈O + H₃O⁺ + H₂ + 2 H₂O", "free_energy_at_25_C_kJ_per_mol": {"PBE0-D3(BJ)": 5.0}, "energy_without_thermal_terms_by_ωB97M-V_kJ_per_mol": -34.4, "centre": "Si2", "centre's_charge": 0.67, "centre's_neighbours": [{"atoms": "Si2–H4", "group": "H₂, which leaves", "length_ang": 3.78, "bond_order": 0, "charge": -0.01}, {"atoms": "Si2–Si1", "group": "SiH₃", "length_ang": 2.354, "bond_order": 0.97, "charge": 0.36}, {"atoms": "Si2–Si3", "group": "SiH₃", "length_ang": 2.348, "bond_order": 0.98, "charge": 0.38}, {"atoms": "Si2–O6", "group": "OH", "length_ang": 1.681, "bond_order": 0.71, "charge": -0.85, "hydrogen_bonds_accepted": 1}, {"atoms": "Si2–H12", "group": "H", "length_ang": 1.49, "bond_order": 0.91, "charge": -0.15}]}], "barrier": {"range_over_the_methods_kJ_per_mol": 23.3, "that_range_as_percent_of_ωB97M-V's_barrier": 17, "by_ωB97M-V_it_runs": "from the separate reactants to saddle 1", "its_parts_by_ωB97M-V_kJ_per_mol": {"energy_in_a_vacuum": 66.9, "the_continuum": 13.6, "zero_point_energy": 3.6, "thermal_enthalpy": -3.0, "minus_T_times_entropy": 57.8}, "the_same_rise_by_the_structures'_B3LYP-D4_kJ_per_mol": 146.2}, "rates": [{"celsius": 25, "barrier_by_ωB97M-V_kJ_per_mol": 138.9, "log10_of_the_rate_per_second_with_1_mol_per_L_of_etchant": {"ωB97M-V": -11.5, "PBE0-D3(BJ)": -10.6, "r²SCAN-D4": -9.5, "LC-ωPBE-D3(BJ)": -11.6, "CCSD(T)": -13.6, "ωB97M-V in C-PCM": -11.5}, "log10_of_the_dilute_rate_constant_from_the_separate_reactants_by_ωB97M-V_L_per_mol_s": -11.5}, {"celsius": 80, "barrier_by_ωB97M-V_kJ_per_mol": 149.4, "log10_of_the_rate_per_second_with_1_mol_per_L_of_etchant": {"ωB97M-V": -9.2, "PBE0-D3(BJ)": -8.4, "r²SCAN-D4": -7.5, "LC-ωPBE-D3(BJ)": -9.3, "CCSD(T)": -10.9, "ωB97M-V in C-PCM": -9.2}}, {"celsius": 160, "barrier_by_ωB97M-V_kJ_per_mol": 164.4, "log10_of_the_rate_per_second_with_1_mol_per_L_of_etchant": {"ωB97M-V": -6.9, "PBE0-D3(BJ)": -6.2, "r²SCAN-D4": -5.4, "LC-ωPBE-D3(BJ)": -6.9, "CCSD(T)": -8.2, "ωB97M-V in C-PCM": -6.8}}], "net_reaction": {"about": "That bond's reaction with the neutral reagent, between separate molecules in the continuum with no explicit water, each at 1 mol/L but for water, which is pure. Against eight measured equilibria, ωB97M-V's net reactions are 28 kJ/mol (109%) too favourable for the four in which HF replaces a borate's OH, and 6 (47%) off on average for the rest.", "smiles": "O + [SiH3][SiH2][SiH3] >> O[SiH]([SiH3])[SiH3] + [H][H]", "free_energy_at_25_C_kJ_per_mol": {"ωB97M-V": -41.3, "PBE0-D3(BJ)": -34.7, "r²SCAN-D4": -45.9, "LC-ωPBE-D3(BJ)": -37.4, "CCSD(T)": -39.3, "ωB97M-V in C-PCM": -48.6}, "energy_without_thermal_terms_by_ωB97M-V_kJ_per_mol": -28.4}, "starts_in_the_search": 9957, "series": ["Si–H, with H or SiH₃ on the centre, in which what changes is the number of SiH₃ groups on the centre", "MH–H with two M′H₃ groups, in which what changes is the elements M and M′", "SiH(SiH₃)₂–H with each etchant"], "structures_ang": {"the separate cluster": ["Si 0.111 -1.782 0.814", "Si -0.860 0.305 0.353", "Si 0.521 1.559 -1.073", "H 0.327 -2.533 -0.451", "H 1.427 -1.596 1.481", "H -0.759 -2.597 1.703", "H -2.189 0.105 -0.289", "H -1.071 1.049 1.626", "H -0.070 2.893 -1.359", "H 0.709 0.839 -2.360", "H 1.854 1.757 -0.445"], "the reactants' complex": ["Si -1.654 -2.166 0.067", "Si -0.360 -1.071 1.692", "Si 1.930 -1.411 1.306", "H -0.710 -1.606 3.037", "O -0.027 1.782 -1.286", "O -2.459 1.379 -0.532", "O 1.540 2.217 0.713", "O 0.823 -0.222 -2.657", "H -3.106 -1.950 0.303", "H -1.314 -1.677 -1.292", "H -1.385 -3.628 0.120", "H -0.667 0.385 1.689", "H 2.252 -2.854 1.463", "H 2.293 -1.004 -0.077", "H 2.764 -0.636 2.263", "H -0.984 1.614 -0.968", "H 0.314 0.968 -1.804", "H 0.577 1.948 -0.479", "H -2.548 1.385 0.435", "H -3.049 2.085 -0.843", "H 1.076 2.182 1.565", "H 1.934 3.104 0.677", "H 1.503 0.064 -3.289", "H 1.258 -0.891 -2.104"], "saddle 1": ["Si 3.000 -0.697 1.312", "Si 0.905 -0.250 0.362", "Si -0.308 1.619 1.107", "H 1.745 0.805 -0.734", "O -1.862 0.013 -2.279", "O 0.500 1.149 -2.601", "O -2.405 -1.408 0.166", "O -0.109 -1.598 1.475", "H 2.856 -1.440 2.590", "H 3.817 -1.505 0.370", "H 3.694 0.590 1.571", "H 0.444 -1.053 -0.785", "H -1.208 2.118 0.036", "H 0.655 2.696 1.456", "H -1.122 1.288 2.305", "H -2.591 0.645 -2.380", "H 0.372 2.111 -2.662", "H -2.040 -0.448 -1.430", "H 1.202 0.940 -1.526", "H -0.418 0.744 -2.472", "H -3.098 -0.934 0.656", "H -2.815 -2.250 -0.092", "H -0.170 -1.488 2.440", "H -1.045 -1.646 1.115"], "the products' complex": ["Si 0.522 -2.499 1.478", "Si -0.868 -1.675 -0.234", "Si -0.212 -2.444 -2.354", "H 1.690 0.811 1.016", "O 0.439 1.725 -1.692", "O -0.794 0.003 -0.305", "O -1.027 1.687 1.770", "O 0.205 3.471 0.064", "H 0.275 -3.955 1.656", "H 0.238 -1.805 2.763", "H 1.954 -2.297 1.137", "H -2.273 -2.086 0.046", "H 1.177 -1.999 -2.645", "H -0.255 -3.929 -2.371", "H -1.113 -1.921 -3.414", "H -1.923 1.876 2.093", "H 1.377 1.491 -1.810", "H 0.378 2.530 -0.993", "H -0.941 0.546 0.517", "H -0.027 0.939 -1.211", "H -0.394 4.193 -0.187", "H -0.517 1.440 2.559", "H -0.270 2.953 0.760", "H 2.359 0.943 1.354"]}, "run_times": ["search by a learned potential (OrbMol-v2) plus a model of solvation (24 atoms): 665 s on 32 vCPUs (Intel Xeon).", "convergence of saddles, with the descents to their ends, by B3LYP-D4 in C-PCM water, in PySCF (24 atoms): 604 s on 8 vCPUs (Intel Xeon).", "relaxation of the lowest candidates by B3LYP-D4 in C-PCM water, in PySCF, 2 runs (24 atoms): 284 to 419 s each on 8 vCPUs (AMD EPYC).", "vibrations by B3LYP-D4 in C-PCM water, in PySCF, 3 runs (24 atoms): 429 to 499 s each on 16 vCPUs (AMD EPYC).", "search by a learned potential (OrbMol-v2) plus a model of solvation, 3 runs (11 to 13 atoms): 17 to 310 s each on 16 vCPUs (AMD EPYC).", "relaxation of the lowest candidates by B3LYP-D4 in C-PCM water, in PySCF, 5 runs (2 to 13 atoms): 12 to 125 s each on 4 vCPUs (AMD EPYC).", "vibrations by B3LYP-D4 in C-PCM water, in PySCF, 5 runs (2 to 13 atoms): 4 to 205 s each on 4 vCPUs (AMD EPYC, Intel Xeon).", "search by a learned potential (OrbMol-v2) plus a model of solvation, 2 runs (2 to 3 atoms): 10 to 13 s each on 4 vCPUs (AMD EPYC).", "def2-TZVPD single points in PySCF, in four functionals in SMD water, and in ωB97M-V also in C-PCM and a vacuum, 8 runs (2 to 24 atoms): 5 to 460 s each on 4 vCPUs (AMD EPYC, Intel Xeon)."]}